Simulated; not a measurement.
{"formula": "Na2CeYTe4", "space_group": "P2/m", "property": "magnetic ordering temperature, exchange couplings and magnons", "method": {"name": "r²SCAN+rVV10 fit to collinear orders' energies, with a classical Monte Carlo", "program": "The DFT code and UppASD 6.0.2", "known_error": "Our tests had too few crystals with such spins to give its error."}, "notes": ["These values belong to the calculated collinear order, which may well not be the real one, and another order would have others.", "The Curie–Weiss temperature is much rougher than an ordering temperature, and can have the wrong sign where couplings compete.", "With the same couplings, quantum spins S would have mean-field and Curie–Weiss temperatures (S + 1)/S times as large as these classical ones.", "The remaining notes are on the crystal's structure and ground state.", "r²SCAN leaves the 4f electron of trivalent Ce at the Fermi level, which can make an insulator a metal. A partly filled 4f shell has several states in r²SCAN, and a calculation can end in one that is up to 0.1 eV per atom above the lowest.", "r²SCAN+rVV10 can choose the wrong magnetic order, or give one to a crystal that really has none."], "caution": "Some of these results are doubtful; see the notes after them.", "values": {"neel_temperature_K": null}, "structure": {"cell": {"a": 7.775, "b": 4.485, "c": 7.853, "beta": 109.22}, "sites": [["Na", "1a", 0, 0, 0], ["Na", "1e", 0.5, 0.5, 0], ["Ce", "1f", 0, 0.5, 0.5], ["Y", "1g", 0.5, 0, 0.5], ["Te", "2m", 0.2554, 0, 0.7417], ["Te", "2n", 0.2619, 0.5, 0.2626]], "relaxed_in": "r²SCAN+rVV10", "starting_structure": "a calculated one from the Alexandria database"}, "ground_state": {"method": "r²SCAN+rVV10", "program": "dft", "energy_above_hull_meV_per_atom": 4, "magnetic_order": "antiferromagnetic", "kind_of_order_is_decided_in_this_method": false}, "notes_on_the_results": {"notes": ["The fit is too poor for any of the figures below to be given as a value. Such a misfit comes from couplings of more than two spins, from orbitals that are filled differently in different orders, or from longer couplings than could be fitted.", "The couplings are from the energies of collinear orders, with the relaxed crystal held. 20 runs were made, in cells of up to 32 atoms, of which 2 are left out, for moments that changed their sizes or directions. The k-meshes have 24 to 48 points.", "They are fitted to E = −Σ J e·e over pairs of unit vectors, so a positive J favours parallel spins. There are 7 couplings, out to 9.1 Å, which take in those of longer bonds. Of the couplings, 6 are too small to tell from none, and taken as none. The fit misses the energies by 13 meV per spin, where those energies span 57 meV per spin. The spins are Ce 1.0 μB, by the orders' net moments. Spin–orbit coupling is left out, and the functional describes the f moments of Ce badly, so what follows may be far from the truth.", "The chief couplings in meV, each with the first atom's number of such neighbours: Ce–Ce +5.57 (2 at 7.78 Å).", "All of one atom's couplings add up to: Ce +11.1 meV.", "In the model this order is stable against every small turn, so no spiral, canting or other order lies lower.", "In a classical Monte Carlo (UppASD) it orders at 0.88 K, against 43 K in mean field. Its couplings of over a twentieth of the strongest join the spins only into chains. The Monte Carlo's figure then rests on what little holds the order together, and on the shape of the sample that was simulated, so it isn't given as a value. Whether and where the real crystal orders would also depend on quantum fluctuations and on the anisotropy, which is left out. The Curie–Weiss temperature is +43 K for these classical spins.", "Magnons, by UppASD's linear spin-wave theory without anisotropy: their band is 45 meV wide, and a softer mode lies below the long waves, so no speed is given for them.", "The remaining notes are on the crystal's structure and ground state.", "The magnetic order is undecided, since the lowest states are too close to rank with confidence.", "The gap depends on the order: in r²SCAN+rVV10 and on the same k-points, another state, with a net moment of 1.0 μB per formula unit, has a gap that is 0.06 eV narrower.", "Beside the open 4f shell of trivalent Ce, the gap in r²SCAN+rVV10 usually opens at the 4f levels, and one of this size was typically a third of HSE06's in our tests."]}, "run_times": {"this_property": ["r²SCAN+rVV10 single point, 20 runs (spin-polarised): from 48 s (16 atoms, 40 k-points) to 18 min (16 atoms, 48 k-points) on 16 vCPUs (Intel Xeon), summing to 73 min.", "UppASD, classical Heisenberg Monte Carlo temperature scan with the model's ground state and spin waves (2 spins and 2 couplings per cell, supercells of some thousands of spins): 43 s on 16 vCPUs (AMD EPYC).", "Together these used 20 vCPU-hours."]}}